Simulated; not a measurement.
{"formula": "BaAlSn3", "space_group": "Cmcm", "property": "Mössbauer parameters", "of": {"nucleus": "119Sn"}, "method": {"name": "r²SCAN", "program": "dft", "known_error": "In our tests its isomer shifts missed 27 measured ones by 0.12 mm/s on average, and its splittings were typically a quarter off, and too large for tin(II)."}, "notes": ["The parameters are for atoms at rest. Velocities are for the γ ray of 23.87 keV. The splitting has the sign of eQVzz, for the excited level's tabulated quadrupole moment Q of −132 mb (Stone, IAEA, INDC(NDS)-0833, 2021). A site's number counts its element's sites in the structure's order.", "The isomer shift is against CaSnO₃ or SnO₂, from the density at the nucleus by a straight line that is fitted to the measured shifts of 27 sites. How well it ranks similar crystals hasn't been tested.", "Spin–orbit coupling is left out, which can move the gradients at and beside Sn. In our tests it moved some heavy elements' by next to nothing, and Bi's in Bi₂Se₃ by over half.", "The remaining notes are on the crystal's structure and ground state.", "r²SCAN puts grey tin, the reference for Sn, about 0.1 eV per atom too far below white tin, the metal (against the real difference in Mehl et al., arXiv:2010.07168). So a metal's formation energy can be about 0.1 eV too high for each Sn atom, as our fit to measured intermetallics also finds, with a wide scatter. That changes its energy above the hull only where elemental Sn is a competing phase."], "values": {"sites": {"Sn1": {"isomer_shift_mm_per_s": 2.17, "quadrupole_splitting_mm_per_s": 1.17, "Vzz_1e21_V_per_m2": -13.9, "asymmetry": 0.31, "Vzz_axis": "along b (towards a neighbouring Al)"}, "Sn2": {"isomer_shift_mm_per_s": 2.35, "quadrupole_splitting_mm_per_s": 1.41, "Vzz_1e21_V_per_m2": -17.0, "asymmetry": 0.02, "Vzz_axis": "at 53° to its shortest bond (to Al)"}}, "mean_isomer_shift_mm_per_s": 2.29}, "structure": {"cell": {"a": 7.556, "b": 10.505, "c": 7.506}, "sites": [["Ba", "4c", 0, 0.2358, 0.25], ["Al", "4c", 0, 0.6177, 0.25], ["Sn", "4c", 0, 0.8797, 0.25], ["Sn", "8e", 0.2724, 0, 0]], "relaxed_in": "r²SCAN", "starting_structure": "a calculated one from the Alexandria database"}, "ground_state": {"method": "r²SCAN", "program": "dft", "energy_above_hull_meV_per_atom": 42, "magnetic_order": "none"}, "notes_on_the_results": {"notes": ["By Löwdin's projections, Sn1's valence shell holds 1.41 s and 2.67 p electrons, of which the p orbital along the axis of Vzz holds 0.98 electrons, and the two across it 0.84 each on average; Sn2's valence shell holds 1.44 s and 2.64 p electrons, of which the p orbital along the axis of Vzz holds 1.04 electrons, and the two across it 0.80 each on average. These counts move charge from anions to cations, so they compare only between sites with like neighbours, and to about 0.03 electron. In our tests such counts followed large changes of a gradient, but not always those of about 10%. In a few test crystals an s electron was worth about +3.6 mm/s of shift, and a p electron −0.4."]}, "run_times": {"this_property": ["r²SCAN single point with electric field gradients, 2 runs (10 atoms): 14 s (700 k-points) and 24 s (1,344 k-points) on 16 vCPUs (AMD EPYC).", "r²SCAN single point (10 atoms, 300 k-points): 32 s on 4 vCPUs (AMD EPYC).", "Together these used 12 vCPU-minutes."]}}